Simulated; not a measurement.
{"formula": "ZrCoPtZn", "space_group": "F-43m", "property": "altermagnetism and spin splitting", "method": {"name": "r²SCAN", "program": "dft", "known_error": "Its classing of a given order agreed with a second analysis for all 137 antiferromagnets in our tests, so it is as sure as the calculated order and structure."}, "notes": ["The values leave out spin–orbit coupling.", "The remaining notes are on the crystal's structure and ground state.", "r²SCAN puts the magnetic metals Cr, Fe and Co too low in energy beside many of their compounds, so one that has been made can seem unstable, most of all where that element is among its competing phases.", "r²SCAN can give a metal moments that are too large, or that the real one lacks, and can choose the wrong order."], "structure": {"cell": {"a": 6.27}, "sites": [["Zr", "4a", 0, 0, 0], ["Co", "4c", 0.25, 0.25, 0.25], ["Pt", "4d", 0.75, 0.75, 0.75], ["Zn", "4b", 0.5, 0.5, 0.5]], "relaxed_in": "r²SCAN", "starting_structure": "a calculated one from the Open Quantum Materials Database"}, "values": {"is_altermagnet": false, "largest_spin_moment_within_a_sphere_μB": 1.62}, "ground_state": {"method": "r²SCAN", "program": "dft", "energy_above_hull_meV_per_atom": 58, "magnetic_order": "antiferromagnetic"}, "notes_on_the_results": {"notes": ["In the calculated order, spins are opposed in 2/3 of the Co–Co pairs at 4.43 Å and in none at 6.27 Å. The real crystal's pattern can be another.", "It isn't an altermagnet, since a translation takes one spin's atoms to the other's, which makes the two spins' bands the same at every k-point. None of the orders that were searched is one."]}}